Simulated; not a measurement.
{"formula": "BaPdCuGa2", "space_group": "P4/nmm", "property": "optical response and colour of a metal", "method": {"name": "r²SCAN", "program": "dft", "known_error": "In our tests on 21 metals, its reflectance near 633 nm missed the measured one by 4 percentage points in the median, but by 19 to 28 in copper, TiN and AuAl₂, and in an earlier test by 38 in VN."}, "notes": ["The spectrum is that of independent particles, without local fields or spin–orbit coupling. The free electrons' damping isn't calculated, but taken as 0.1 eV. The transitions between bands are smeared by 0.1 eV, and their lifetimes, which would smooth peaks and dips, are left out.", "A reflectance is a flat surface's at normal incidence, and the colour is that of its mirror reflection in daylight. They and ε are means over polarisations. The film is free-standing and has that mean ε, and the sunlight is AM1.5G. The sphere is far smaller than the wavelength, and a value for a range is a mean over photon energy.", "r²SCAN puts the filled d bands of Cu too high, so any transitions from them begin too low, in a true metal by some tenths of an eV.", "The lowest plasmon is taken as the first energy at which ε₁ rises through zero with an ε₂ under 2, or under 5 if that zero is sharp. The strongest peak of energy loss can lie far higher. Over 8 eV ε₁ often grazes zero, so the plasmon can be many eV wide, and another zero could have counted. Its energy hasn't been tested against measurement."], "values": {"unscreened_plasma_energy_of_free_electrons_eV": 4.61, "least_unscreened_plasma_energy_over_polarisations_eV": 3.21, "polarisation_of_plasmon_and_onset": "across c", "lowest_plasmon_eV": 10.97, "interband_onset_eV": null, "reflectance_percent": {"450 nm": 55, "550 nm": 63, "633 nm": 71, "650 nm": 72}, "permittivity_at_633_nm": {"ε1": -12, "ε2": 12}, "interband_ε2": {"0.5 eV": 48, "0.75 eV": 45, "1 eV": 40, "1.25 eV": 33, "1.5 eV": 29, "2 eV": 11, "3 eV": 5.9, "5 eV": 5.5}, "plasmonic_quality_−ε1/ε2_at_633_nm": 1.0, "colour_CIELAB": {"L*": 84, "a*": 3, "b*": 8, "C*": 9}, "sunlight_absorbed_by_an_opaque_piece_percent": 33, "daylight_through_a_10_nm_film_percent": 37, "width_of_hyperbolic_range_eV": 0.0, "absorption_of_a_small_sphere_in_water_um2_per_um3": {"400 to 700 nm": 28, "700 to 1350 nm": 3.9}, "mean_interband_ε2_from_800_to_2500_nm": 39}, "structure": {"origin_choice": 2, "cell": {"a": 4.369, "c": 11.095}, "sites": [["Ba", "2c", 0.25, 0.25, 0.253], ["Pd", "2a", 0.75, 0.25, 0], ["Cu", "2c", 0.25, 0.25, 0.6131], ["Ga", "2b", 0.75, 0.25, 0.5], ["Ga", "2c", 0.25, 0.25, 0.8863]], "relaxed_in": "r²SCAN", "starting_structure": "a calculated one from the Open Quantum Materials Database"}, "ground_state": {"method": "r²SCAN", "program": "dft", "energy_above_hull_meV_per_atom": 71, "magnetic_order": "none"}, "notes_on_the_results": {"notes": ["The free electrons' plasma energy is 4.61 eV (5.2 across c and 3.2 along c). The plasmon is given for light polarised across c, where the crystal conducts best. That polarisation's ε₁ first rises through zero at 6.72 eV, but with an ε₂ of 3.0 that is too damped to count as a plasmon. With such a loss a zero counts only if its width is under a fifth of its energy, and this one's width is 6.70 eV. The lowest zero that is sharp, or has little loss, is the plasmon at 10.97 eV.", "Up to 8 eV, the mean ε₂ of the transitions between bands has a local peak of 6.4 at 4.3 eV. For light polarised across c, the ε₂ of the transitions between bands is already over 1 at 0.3 eV, the lowest energy that is looked at, so no onset is given. A clear window, in which it stays under 1 just above the plasmon, is looked for only where the plasmon lies under 5 eV.", "At 633 nm, depending on the polarisation, it reflects 70% across c and 73% along c, a contrast of 2 points by the unrounded values.", "The absorption of a small sphere of it in water has no strong, clear peak between 0.5 and 5 eV, but rises to 90 μm² per μm³ by 5 eV. The sphere's plasmon needs ε₁ near −3.5 and a small ε₂.", "From 3.04 eV to 4.79 eV, ε₁ is negative for one polarisation and positive for another, and that is the widest of several such stretches. But to count as hyperbolic it has to be larger in size than ε₂ in both, and no such range is 0.05 eV wide. Within that stretch it comes nearest at 3.39 eV, where ε is −3.2 + 5.5i across c and 2.4 + 4.0i along c."]}, "run_times": {"this_property": ["r²SCAN single point with independent-particle optics (10 atoms, 294 k-points, 147-point k-mesh for the optics, 159 bands, k·p interpolation between the k-points): 1.7 min on 4 vCPUs (AMD EPYC)."]}}